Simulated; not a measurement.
{"formula": "Ru3Rh5", "space_group": "Pmm2", "property": "relaxed structure and formation energy", "method": {"name": "r²SCAN", "program": "dft", "known_error": "On alloys and other crystals with few anions or none in our tests, it missed measured formation enthalpies by 0.05 eV per atom and volumes by 1.5% on average. Its competing phases and elements may have used any of our builds. Put on one zero, their energies agreed within 0.13 meV per atom in nine of ten, but about one magnetic run in fifty ended in another state."}, "notes": ["A learned potential took the relaxation's first steps, and DFT finished it. No distortion of lower symmetry was looked for, except any that an order of spins or orbitals brings, so the crystal may be unstable against one.", "The hull is built from a list of measured and predicted phases of these elements, in the same method. Most of those were relaxed by a learned potential and then loosely by DFT, which in a few left the potential's cell as it was.", "In our tests the cohesive energies of 22 transition metals missed by 0.4 eV per atom on average, and a compound carries its elements' errors in proportion.", "The states at the Fermi level are averaged over about 0.1 eV.", "A label such as Ru1 counts that element's sites, in the structure's order.", "The formation energy is relative to hcp Ru and fcc Rh.", "Our list of phases has no other structure of this formula, so none was compared."], "structure": {"cell": {"a": 2.704, "b": 4.294, "c": 9.4}, "sites": [["Ru", "1a", 0, 0, 0], ["Ru", "1b", 0, 0.5, 0.1612], ["Ru", "1c", 0.5, 0, 0.2432], ["Rh", "1a", 0, 0, 0.4937], ["Rh", "1b", 0, 0.5, 0.6609], ["Rh", "1c", 0.5, 0, 0.7489], ["Rh", "1d", 0.5, 0.5, 0.4081], ["Rh", "1d", 0.5, 0.5, 0.9151]], "relaxed_in": "r²SCAN", "before_relaxation": {"source": "a calculated one from the Alexandria database", "space_group": "Pmm2", "cell": {"a": 2.735, "b": 4.337, "c": 9.493}, "sites": [["Ru", "1a", 0, 0, 0], ["Ru", "1b", 0, 0.5, 0.1624], ["Ru", "1c", 0.5, 0, 0.2435], ["Rh", "1a", 0, 0, 0.4941], ["Rh", "1b", 0, 0.5, 0.6619], ["Rh", "1c", 0.5, 0, 0.7493], ["Rh", "1d", 0.5, 0.5, 0.4088], ["Rh", "1d", 0.5, 0.5, 0.9158]]}}, "values": {"formation_energy_eV_per_atom": 0.013, "energy_above_hull_meV_per_atom": 19, "cohesive_energy_eV_per_atom": 5.75, "band_gap_eV": 0.0, "states_at_fermi_level_per_eV_per_atom": 1.12, "unenhanced_sommerfeld_coefficient_mJ_per_K2_per_mol_of_atoms": 2.63, "density_g_per_cm3": 12.44, "volume_Å3_per_atom": 13.64, "magnetic_order": "none", "dimensions_of_bonding": 3, "is_polar": true, "nearest_neighbours_Å": {"Ru–Ru": 2.63, "Ru–Rh": 2.65, "Rh–Rh": 2.66}, "neighbours": {"Ru1": "6 Ru (2 at 2.63, 2 at 2.66 and 2 at 2.70 Å) and 6 Rh (4 at 2.66 and 2 at 2.72 Å) [anticuboctahedron]", "Ru2 and Ru3": "8 Ru at 2.63 to 2.70 Å and 4 Rh at 2.65 to 2.72 Å [anticuboctahedron]", "Rh1 and Rh3": "10 Rh at 2.66 to 2.75 Å and 2 Ru at 2.72 Å [anticuboctahedron]", "Rh2": "12 Rh at 2.66 to 2.75 Å [anticuboctahedron]", "Rh4": "4 Ru (2 at 2.65 and 2 at 2.69 Å) and 8 Rh (4 at 2.66, 2 at 2.70 and 2 at 2.73 Å) [anticuboctahedron]", "Rh5": "6 Rh (2 at 2.66, 2 at 2.70 and 2 at 2.75 Å) and 6 Ru (4 at 2.66 and 2 at 2.68 Å) [anticuboctahedron]"}, "lowest_mixture_of_other_formulas": [{"formula": "RuRh", "space_group": "P-3m1", "share_of_atoms": 0.679, "formation_energy_eV_per_atom": -0.008, "structure_is_from": "Alexandria"}, {"formula": "RuRh8", "space_group": "I4/mmm", "share_of_atoms": 0.321, "formation_energy_eV_per_atom": -0.002, "structure_is_from": "Alexandria"}], "energy_above_that_mixture_meV_per_atom": 19}, "notes_on_the_results": {"notes": ["The relaxed crystal is itself among the listed phases, one from Alexandria.", "No lower state came from starting with parallel or opposed spins."]}, "run_times": {"relaxation_and_ground_state": ["The learned potential PET-MAD, first guess at the structure, which DFT may not use (8 atoms): 9 s on 4 vCPUs (AMD EPYC).", "r²SCAN single point, 22 runs (8 atoms): from 12 s (300 k-points, light settings) to 31 s (300 k-points, spin-polarised, light settings) on 4 vCPUs (AMD EPYC), summing to 9.3 min.", "r²SCAN relaxation, 2 runs (8 atoms): 11 s (360 k-points, 6 steps) and 14 s (784 k-points, 3 steps) on 16 vCPUs (AMD EPYC).", "r²SCAN single point with band energies (8 atoms, 396 k-points, bands at 342 k-points): 17 s on 16 vCPUs (AMD EPYC).", "Together these used 49 vCPU-minutes."]}}